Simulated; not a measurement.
{"title": "H₂S(g) → SH* + H*, at two bonded surface atoms (bare Si and bare Si) on otherwise H-covered Si(110)", "sort": "dissociative adsorption", "process": "epitaxy on Si from the vapour, or its doping, pretreatment or contamination", "equation": "H₂S(g) → SH* + H*", "surface": "H-covered Si(110): unreconstructed. Each dangling bond bears H, except at the reacting site. The site is two bonded surface atoms (Si and Si), which are bare. What it costs to uncover a site isn't counted. In the equation, * marks a group on the surface.", "molecules": ["hydrogen sulfide"], "series": [{"series": "dissociative adsorption, as the reaction changes (crystal: Si; face: (110); cover of the other sites: H; at two bonded surface atoms (bare Si and bare Si))", "what_changes": "the reaction", "here": "H₂S(g) → SH* + H*"}, {"series": "dissociative adsorption, as the face changes (reaction: H₂S(g) → SH* + H*; crystal: Si; cover of the other sites: H)", "what_changes": "the face", "here": "(110), at two bonded surface atoms (bare Si and bare Si)"}, {"series": "dissociative adsorption, as the crystal changes (reaction: H₂S(g) → SH* + H*; face: (110); cover of the other sites: H; site: two bonded surface atoms)", "what_changes": "the crystal", "here": "Si, at two bonded surface atoms (bare Si and bare Si)"}], "method": {"slab": "The slab has 5 atomic layers, and was built at the bulk's r²SCAN+rVV10 lattice constants. Its lowest layer is held, as is the underside's ending of H. The top's reconstruction and cover were chosen, and weren't tested against others. For this record DFT relaxed all but the 24 held atoms of the slab's 82 (Si₆₀H₂₂), in a periodic cell of 11.53 by 10.87 Å at 90° (1.25 nm²) that is 25 Å high.", "dft": "Plane-wave PAW DFT in our DFT code, with a cutoff of 510 eV (around which the plane waves fade out), a 2×2 mesh of k-points shifted from Γ by 0.5 and 0.5 of a step, Gaussian smearing of 0.02 eV and a dipole correction. Each gas is one molecule in a box, at the same cutoff. Structures were converged on r²SCAN+rVV10's own forces, to 0.03 eV/Å unless a doubt says otherwise, by our optimiser, in which a learned potential only chooses the next point. Each energy is then a single point with a search for lower electronic states, magnetic ones included. The values in HSE06-D3(BJ), rev-vdW-DF2 and RPBE are such single points on r²SCAN+rVV10's structures, and not those methods' own minima or saddles. RPBE has no dispersion term, so can put a state that dispersion binds, as it does a large adsorbed molecule, far too high.", "search": "Paths were searched with the potential PET-MAD (PET-MAD-S 1.6, learned from r²SCAN without spin), with D3(BJ) added. From 2 choices of reacting atoms it relaxed 110 poses with the bonds half made, tried to climb from 16 of them to saddles, and drove the bonds from 10 other starts, and found 24 paths, repeats included. 2 of the lowest paths were then tried in DFT. The record gives one that runs downhill from the gas if there is one, and otherwise the lowest, preferring those without side reactions. Each saddle has a negative curvature in DFT, and was followed down on both sides. A lower path, or another reaction altogether, may exist. Any barrier between the gas and the path's start wasn't searched for in DFT.", "clusters": "A value “on a cluster” is the slab's in HSE06-D3(BJ), plus the named method's less HSE06-D3(BJ)'s on H14SSi6, which is cut from each structure around the reacting atoms, with H on its 10 cut bonds. A gas is its own cluster. Those runs are our DFT code's, all-electron and scalar-relativistic, with the functionals in x2c-TZVPPall with added diffuse functions, and with no counterpoise correction. CCSD(T) is on restricted Hartree–Fock orbitals, with a frozen core and frozen natural orbitals, in x2c-TZVPPall, and MP2 adds the step to x2c-QZVPPall with diffuse functions, without extrapolating. Whatever the cluster leaves out, such as most of a molecule's binding by dispersion, stays the hybrid's. As a test of the cut, the change from r²SCAN+rVV10 to HSE06-D3(BJ) in the barrier differs by 0.01 eV between cluster and slab, or 9% of that value.", "zero_point_terms": "They are harmonic, from the vibrations of 11 atoms at and around the reacting bonds, with all the others held. Each is for r²SCAN+rVV10's own states, and needn't suit a method whose value is between others.", "warnings": "The optimiser's points go through the program's interface for dynamics, which can warn of a trajectory's energy whenever the search jumps to an unrelated structure. A real change of electronic state at a given structure shows against its single point, and is then listed as a doubt."}, "known_errors": ["This sort of step missed our check against measurements. Against 3 measured activation energies of hydrides' and HCl's sticking on Si(001) and Ge(001), with zero-point terms added and the lowest of our mechanisms for each, r²SCAN+rVV10 was off by 0.33 eV on average (98% of their mean size), and too low in each. On the same structures the error was 0.26 eV (77%) in HSE06-D3(BJ), 0.21 eV (62%) in rev-vdW-DF2, 0.19 eV (57%) in RPBE. An apparent activation energy of sticking is only a rough measure of the saddle's energy from the gas.", "In 94 random steps of this kind, a second search with two to four times the tries found a path more than 0.1 eV lower, or one with no barrier, in 6, where barriers averaged 1.0 eV. Six slower ones hadn't ended, and neither search can find a mechanism that wasn't among its routes.", "On our structures, mostly of non-metals, VASP's single points repeated 133 of r²SCAN+rVV10's barriers to 0.008 eV on average (1% of their mean size), and 159 reaction energies to 0.012 eV (1%). A finer k-mesh moved such values by under 0.01 eV on average (under 1%), and by 0.17 eV at most.", "Energies are electronic ones, extrapolated to no smearing, with no zero-point, thermal or entropy terms and no spin–orbit coupling. They hold for this slab and coverage, and the slab's size wasn't varied for this case."], "reacting_bonds": {"site_and_mechanism": "SH goes to a surface Si atom and H to the other", "bonds_to_form": ["S83–Si2", "H84–Si5"], "bonds_to_break": ["S83–H84"]}, "outcome": "One saddle was found on the path.", "values": [{"quantity": "barrier", "definition": "The energy of the saddle less that of the adsorbed complex. The path itself starts 0.04 eV above the latter, and no barrier between those two was calculated.", "eV": {"r²SCAN+rVV10": 0.15, "CCSD(T) on a cluster": 0.29, "HSE06-D3(BJ)": 0.2, "rev-vdW-DF2": 0.17, "RPBE": 0.13, "ωB97M-V on a cluster": 0.34}, "agreement": "The slab's 3 methods with dispersion span 0.05 eV, or 33% of r²SCAN+rVV10's value.", "zero_point_term_to_add_eV": {"r²SCAN+rVV10": -0.08}}, {"quantity": "saddle's energy from the gas", "definition": "The energy of the saddle less that of the reactants apart. It's negative where the saddle lies below the gas's level.", "eV": {"r²SCAN+rVV10": -0.72, "CCSD(T) on a cluster": -0.52, "HSE06-D3(BJ)": -0.77, "rev-vdW-DF2": -0.63, "RPBE": -0.15, "ωB97M-V on a cluster": -0.54}, "agreement": "The slab's 3 methods with dispersion agree on the sign, and span 0.14 eV, or 19% of r²SCAN+rVV10's value. RPBE, without dispersion, has the same sign as r²SCAN+rVV10.", "zero_point_term_to_add_eV": {"r²SCAN+rVV10": 0.01}}, {"quantity": "reverse barrier", "definition": "The energy of the saddle less that of the path's end.", "eV": {"r²SCAN+rVV10": 2.07, "CCSD(T) on a cluster": 2.26, "HSE06-D3(BJ)": 2.03, "rev-vdW-DF2": 1.91, "RPBE": 1.93, "ωB97M-V on a cluster": 2.26}, "agreement": "The slab's 3 methods with dispersion span 0.16 eV, or 8% of r²SCAN+rVV10's value.", "zero_point_term_to_add_eV": {"r²SCAN+rVV10": -0.06}}, {"quantity": "adsorption energy", "definition": "The energy of the adsorbed complex less that of the reactants apart. It's negative where the gas binds, before it reacts. Only places near the reacting sites were searched.", "eV": {"r²SCAN+rVV10": -0.87, "CCSD(T) on a cluster": -0.8, "HSE06-D3(BJ)": -0.96, "rev-vdW-DF2": -0.8, "RPBE": -0.27, "ωB97M-V on a cluster": -0.89}, "agreement": "The slab's 3 methods with dispersion agree on the sign, and span 0.16 eV, or 18% of r²SCAN+rVV10's value. RPBE, without dispersion, has the same sign as r²SCAN+rVV10.", "zero_point_term_to_add_eV": {"r²SCAN+rVV10": 0.09}}, {"quantity": "reaction energy", "definition": "The energy of the path's end less that of the reactants apart. It's negative where the step releases energy. The product is the minimum in which this path ends, and may not be the lowest.", "eV": {"r²SCAN+rVV10": -2.79, "CCSD(T) on a cluster": -2.77, "HSE06-D3(BJ)": -2.79, "rev-vdW-DF2": -2.54, "RPBE": -2.08, "ωB97M-V on a cluster": -2.81}, "agreement": "The slab's 3 methods with dispersion agree on the sign, and span 0.25 eV, or 9% of r²SCAN+rVV10's value. RPBE, without dispersion, has the same sign as r²SCAN+rVV10.", "zero_point_term_to_add_eV": {"r²SCAN+rVV10": 0.08}}], "rate_constants": {"about": "log₁₀ of rates in s⁻¹ over one saddle at one site, by harmonic transition-state theory. Each takes its method's energies, and r²SCAN+rVV10's quantum vibrations of the atoms that the zero-point terms cover, with those under 50 cm⁻¹ raised to that. The spread is that of the methods with dispersion. It isn't the whole error, since tunnelling, other paths, anharmonic motion and the other atoms' entropy are left out. None is given where a barrier is too low for the theory, or from a molecule that the method binds by under 3kT. They haven't been checked against measurements, and aren't rates of growth or etching.", "tables": [{"of": "From the gas over the saddle. It's for a free site and an ideal gas at 1 Torr, and holds while adsorbed molecules mostly desorb again. None is given where they would mostly fill the site.", "rates": [{"celsius": 600, "log10_per_second": {"r²SCAN+rVV10": null, "CCSD(T) on a cluster": 4.7, "HSE06-D3(BJ)": null, "rev-vdW-DF2": null, "RPBE": 2.5, "ωB97M-V on a cluster": null}}, {"celsius": 800, "log10_per_second": {"r²SCAN+rVV10": null, "CCSD(T) on a cluster": 4.2, "HSE06-D3(BJ)": null, "rev-vdW-DF2": 4.8, "RPBE": 2.5, "ωB97M-V on a cluster": 4.3}}, {"celsius": 1000, "log10_per_second": {"r²SCAN+rVV10": null, "CCSD(T) on a cluster": 3.9, "HSE06-D3(BJ)": null, "rev-vdW-DF2": 4.4, "RPBE": 2.5, "ωB97M-V on a cluster": 4.0}}]}, {"of": "From the adsorbed complex over the saddle. The molecule can desorb instead, so this doesn't rank gases by how readily they react.", "rates": [{"celsius": 400, "log10_per_second": {"r²SCAN+rVV10": 12.0, "CCSD(T) on a cluster": 11.0, "HSE06-D3(BJ)": 11.7, "rev-vdW-DF2": 11.9, "RPBE": 12.2, "ωB97M-V on a cluster": 10.6}, "spread_in_decades": 1.4}, {"celsius": 600, "log10_per_second": {"r²SCAN+rVV10": 12.2, "CCSD(T) on a cluster": 11.4, "HSE06-D3(BJ)": 11.9, "rev-vdW-DF2": 12.1, "RPBE": null, "ωB97M-V on a cluster": 11.1}, "spread_in_decades": 1.1}, {"celsius": 800, "log10_per_second": {"r²SCAN+rVV10": 12.3, "CCSD(T) on a cluster": 11.6, "HSE06-D3(BJ)": 12.1, "rev-vdW-DF2": 12.2, "RPBE": null, "ωB97M-V on a cluster": 11.4}, "spread_in_decades": 0.9}, {"celsius": 1000, "log10_per_second": {"r²SCAN+rVV10": 12.4, "CCSD(T) on a cluster": 11.8, "HSE06-D3(BJ)": 12.2, "rev-vdW-DF2": 12.3, "RPBE": null, "ωB97M-V on a cluster": 11.6}, "spread_in_decades": 0.8}]}, {"of": "Backwards from the path's end over the saddle.", "rates": [{"celsius": 400, "log10_per_second": {"r²SCAN+rVV10": -2.4, "CCSD(T) on a cluster": -3.9, "HSE06-D3(BJ)": -2.2, "rev-vdW-DF2": -1.2, "RPBE": -1.5, "ωB97M-V on a cluster": -3.9}, "spread_in_decades": 2.7}, {"celsius": 600, "log10_per_second": {"r²SCAN+rVV10": 1.0, "CCSD(T) on a cluster": -0.1, "HSE06-D3(BJ)": 1.3, "rev-vdW-DF2": 1.9, "RPBE": 1.8, "ωB97M-V on a cluster": -0.1}, "spread_in_decades": 2.0}, {"celsius": 800, "log10_per_second": {"r²SCAN+rVV10": 3.2, "CCSD(T) on a cluster": 2.3, "HSE06-D3(BJ)": 3.4, "rev-vdW-DF2": 4.0, "RPBE": 3.8, "ωB97M-V on a cluster": 2.3}, "spread_in_decades": 1.7}, {"celsius": 1000, "log10_per_second": {"r²SCAN+rVV10": 4.7, "CCSD(T) on a cluster": 3.9, "HSE06-D3(BJ)": 4.9, "rev-vdW-DF2": 5.3, "RPBE": 5.2, "ωB97M-V on a cluster": 3.9}, "spread_in_decades": 1.4}]}]}, "states": {"about": "All of these are r²SCAN+rVV10's, unless a key names another method. An atom's number is its place in the cell, and a bonded neighbour is any atom within about 1.3 times the sum of the covalent radii, which at a saddle can be a mere contact. Energies count from the surface before the step, with any arriving gas far away. An imaginary wavenumber is from DFT's curvature along a direction that the optimiser's model gave, so its size is a lower limit. Stiff vibrations are the harmonic ones above 1300 cm⁻¹, of the atoms around the reacting bonds alone. Bader's charges are left out where their basins were doubtful, and on a slab with covalent bonds between like atoms, where their signs can mislead. Löwdin's are on another scale, and are too positive by the electrons that their orbitals miss, as their mean shows. A slab's gap and edges are those of the whole thin slab at its k-points, surface states and underside included, so they aren't the material's own. Those points omit Γ, so they can overstate even the slab's gap, and serve only to compare states. Where a molecule has no bound empty level, its LUMO is a state of its box. The dipole is the whole cell's, and is positive where its positive end is on top.", "in_order": [{"state": "the surface before the step", "is": "a minimum", "stiff_vibrations_per_cm": [2136, 2160], "bonded_neighbours_Å": {"Si2": "Si5 2.28, Si4 2.37, Si14 2.41", "Si5": "Si2 2.28, Si17 2.32, Si3 2.34"}, "loewdin_charges_e": {"Si2": -0.14, "Si5": 0.22, "mean of all atoms": 0.04}, "gap_eV": {"r²SCAN+rVV10": 1.0, "HSE06-D3(BJ)": 1.41}, "band_edges_from_the_vacuum_eV": {"r²SCAN+rVV10": {"highest_filled": -5.14, "lowest_empty": -4.15}, "HSE06-D3(BJ)": {"highest_filled": -5.35, "lowest_empty": -3.94}}, "dipole_e_Å": -0.07}, {"state": "the arriving gas", "is": "a molecule of H₂S", "lengths_Å": {"S83–H84": 1.34}, "stiff_vibrations_per_cm": [2704, 2718], "bonded_neighbours_Å": {"S83": "H84 1.34, H85 1.34", "H84": "S83 1.34"}, "loewdin_charges_e": {"S83": -0.18, "H84": 0.17, "mean of all atoms": 0.05}, "homo_lumo_gap_eV": {"r²SCAN+rVV10": 6.17, "HSE06-D3(BJ)": 6.45}}, {"state": "the adsorbed complex", "is": "a minimum off the path, the lowest that was found with the gas whole, which may lie at another site", "energy_eV": -0.87, "lengths_Å": {"S83–H84": 1.36, "S83–Si5": 2.35, "H85–H79": 1.74}, "stiff_vibrations_per_cm": [2099, 2143, 2399, 2458], "bonded_neighbours_Å": {"Si5": "Si2 2.33, Si17 2.35, Si3 2.35, S83 2.35", "H79": "Si9 1.51", "S83": "H84 1.36, H85 1.37, Si5 2.35", "H84": "S83 1.36", "H85": "S83 1.37"}, "loewdin_charges_e": {"Si5": 0.2, "H79": -0.1, "S83": 0.16, "H84": 0.17, "H85": 0.16, "mean of all atoms": 0.04}, "gap_eV": {"r²SCAN+rVV10": 1.69, "HSE06-D3(BJ)": 2.1}, "dipole_e_Å": 0.2, "other_bonds_since_the_reactants": "Si5–S83 formed"}, {"state": "the path's start", "is": "a minimum", "energy_eV": -0.83, "lengths_Å": {"S83–Si2": 2.39, "H84–Si5": 3.02, "S83–H84": 1.36}}, {"state": "the saddle", "is": "a saddle", "energy_eV": -0.72, "lengths_Å": {"S83–Si2": 2.32, "H84–Si5": 2.13, "S83–H84": 1.5}, "angles_deg": {"H84–S83–Si2": 74, "S83–H84–Si5": 127}, "imaginary_wavenumber_per_cm": 385, "stiff_vibrations_per_cm": [1330, 2096, 2140, 2587], "bonded_neighbours_Å": {"Si2": "S83 2.32, Si14 2.33, Si5 2.33, Si4 2.35", "Si5": "Si2 2.33, Si17 2.36, Si3 2.36", "S83": "H85 1.35, H84 1.50, Si2 2.32", "H84": "S83 1.50"}, "loewdin_charges_e": {"Si2": 0.22, "Si5": -0.23, "S83": 0.07, "H84": 0.12, "mean of all atoms": 0.04}, "gap_eV": {"r²SCAN+rVV10": 1.87, "HSE06-D3(BJ)": 2.27}, "dipole_e_Å": 0.15}, {"state": "the path's end", "is": "a minimum", "energy_eV": -2.79, "lengths_Å": {"S83–Si2": 2.16, "H84–Si5": 1.5, "S83–H84": 3.87}, "stiff_vibrations_per_cm": [2134, 2149, 2154, 2655], "bonded_neighbours_Å": {"Si2": "S83 2.16, Si5 2.34, Si4 2.34, Si14 2.36", "Si5": "H84 1.50, Si2 2.34, Si17 2.34, Si3 2.35", "S83": "H85 1.35, Si2 2.16", "H84": "Si5 1.50"}, "loewdin_charges_e": {"Si2": 0.26, "Si5": 0.13, "S83": -0.22, "H84": -0.04, "mean of all atoms": 0.04}, "gap_eV": {"r²SCAN+rVV10": 2.05, "HSE06-D3(BJ)": 2.49}, "dipole_e_Å": -0.08}]}, "structures": {"about": "Positions in Å of the reacting groups and the atoms that hold them, with the vacuum along +z. The slab is periodic in its plane, so two bonded atoms may be printed a cell apart. The minima and saddles are r²SCAN+rVV10's.", "the path's start": "Si2 3.97 1.59 14.67; Si3 7.59 1.43 14.87; Si4 1.92 2.73 14.84; Si5 5.79 2.96 15.16; Si14 3.84 -0.02 12.96; Si17 5.77 4.02 13.04; S83 3.80 0.34 16.69; H84 4.63 1.20 17.33; H85 4.80 -0.56 16.46", "the saddle": "Si2 3.92 1.52 14.64; Si3 7.59 1.42 14.86; Si4 1.91 2.72 14.84; Si5 5.76 2.89 15.06; Si14 3.83 -0.07 12.95; Si17 5.79 4.08 13.02; S83 4.08 0.72 16.82; H84 4.87 1.99 16.78; H85 5.21 0.01 16.63", "the path's end": "Si2 3.85 1.42 14.89; Si3 7.68 1.38 14.88; Si4 1.91 2.74 14.87; Si5 5.77 2.75 14.86; Si14 3.84 0.00 13.00; Si17 5.77 4.09 12.95; S83 3.77 0.38 16.78; H84 5.77 3.62 16.08; H85 5.08 0.07 16.81"}, "run_times": ["relaxations with the learned potential PET-MAD and D3(BJ) (82 atoms): 29 s on 8 vCPUs (AMD EPYC).", "search for the step's paths with the learned potential PET-MAD and D3(BJ) (85 atoms): 2,045 s on 16 vCPUs (AMD EPYC).", "r²SCAN+rVV10 relaxation in our DFT code, with the learned potential PET-MAD choosing the steps, 4 runs (82 to 85 atoms): 37 to 67 s each on 16 vCPUs (AMD EPYC).", "r²SCAN+rVV10 single point in our DFT code, with a search for lower electronic states, 7 runs (82 to 85 atoms): 65 to 111 s each on 16 vCPUs (AMD EPYC, Intel Xeon).", "r²SCAN+rVV10 relaxation of a molecule in our DFT code, with the learned potential PET-MAD choosing the steps (3 atoms): 16 s on 8 vCPUs (AMD EPYC).", "r²SCAN+rVV10 single point of a molecule in our DFT code, with a search for lower electronic states (3 atoms): 17 s on 8 vCPUs (AMD EPYC).", "r²SCAN+rVV10 search for saddles and their ends in our DFT code, with the learned potential PET-MAD choosing the steps (85 atoms): 360 s on 16 vCPUs (AMD EPYC).", "rev-vdW-DF2 single point of a molecule in our DFT code, with a search for lower electronic states (3 atoms): 11 s on 8 vCPUs (AMD EPYC).", "RPBE single point of a molecule in our DFT code, with a search for lower electronic states (3 atoms): 8 s on 8 vCPUs (AMD EPYC).", "HSE06-D3(BJ) single point of a molecule in our DFT code, with a search for lower electronic states (3 atoms): 14 s on 8 vCPUs (AMD EPYC).", "rev-vdW-DF2 single point in our DFT code, with a search for lower electronic states (82 atoms): 43 s on 16 vCPUs (AMD EPYC).", "RPBE single point in our DFT code, with a search for lower electronic states (82 atoms): 32 s on 16 vCPUs (AMD EPYC).", "HSE06-D3(BJ) single point in our DFT code, with a search for lower electronic states (82 atoms): 18 s on one H200.", "rev-vdW-DF2 single points on 3 structures in our DFT code, with a search for lower electronic states (85 atoms): 165 s on 16 vCPUs (AMD EPYC).", "RPBE single points on 3 structures in our DFT code, with a search for lower electronic states (85 atoms): 113 s on 16 vCPUs (AMD EPYC).", "HSE06-D3(BJ) single points on 3 structures in our DFT code, with a search for lower electronic states (85 atoms): 37 s on one H200.", "r²SCAN+rVV10 force constants by finite differences in our DFT code, 4 runs (82 to 85 atoms): 259 to 779 s each on 16 vCPUs (AMD EPYC, Intel Xeon).", "r²SCAN+rVV10 force constants by finite differences in our DFT code (3 atoms): 31 s on 8 vCPUs (AMD EPYC).", "single points of a molecule or a capped cluster in HSE06-D3(BJ), ωB97M-V, r²SCAN+rVV10, in a triple-zeta basis, in our DFT code, 5 runs (3 to 21 atoms): 4 to 20 s each on 8 vCPUs (AMD EPYC).", "CCSD(T) of a molecule or a capped cluster in a triple-zeta basis, with MP2 in a quadruple-zeta one, in our DFT code, 4 runs (18 to 21 atoms): 45 to 176 s each on 16 vCPUs (AMD EPYC, Intel Xeon).", "CCSD(T) of a molecule or a capped cluster in a triple-zeta basis, with MP2 in a quadruple-zeta one, in our DFT code (3 atoms): 5 s on 8 vCPUs (AMD EPYC)."]}